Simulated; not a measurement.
{"material": "amorphous BeSiO₃ on SiGe", "family": "amorphous insulators on silicon, germanium and other cubic channels", "design": {"channel": "SiGe", "host": "Be", "guest": "Si", "share": 0.5, "nitrogen": 0}, "what": "one periodic stack of amorphous BeSiO₃ and SiGe(001), with two interfaces", "formula": "Be30Ge44O106Si74", "method": "A stack is periodic, with two abrupt interfaces on SiGe(001), and has no native oxide, interlayer, hydrogen or fixed charge. The insulator has just enough extra anions to take the electrons of the faces' cut bonds. The channel is an unstrained, ordered cell of eight atoms, and not a random alloy. The insulator was melted and quenched between the faces by the learned potential PET-MAD, with every mass set to 25 u, under restraints that keep the channel whole, its back bonds free of anions, the anions apart and the film unpolarised. Then r²SCAN relaxed it for up to about eight steps at one k-point, with the channel's inner planes held, and lined up the two sides by the potentials at their atoms. The insulator's edges are medians over 6 cells of the glass alone, which PET-MAD quenched and r²SCAN relaxed. They are from PBE0 with 1/ε∞ of exact exchange, in one snapshot of PET-MAD's zero-point and 300 K vibrations. The channel's edges are HSE06's at r²SCAN's lattice, with the valence edge raised as spin–orbit coupling raises r²SCAN's. The code is our DFT code, but for the channel's lattice and spin–orbit shift and the glass's ε∞, which are VASP's.", "check_against_measurements": {"summary": "This method failed its check, against internal photoemission from one group on 12 channels and photoemission from seven groups on silicon. Between channels, a change in the insulator's conduction edge over the channel's valence edge was 0.68 eV off (root mean square), where 0.5 was allowed and predicting no change gives 0.70. A change of insulator was 0.69 eV off for electrons, against 0.64, and 0.87 for holes, against 0.92. Without silica, both were about twice as far off as predicting no change. Against internal photoemission, the conduction edges of insulators other than silica lay 0.5 eV too low on silicon, on average, and 0.5 eV too high on germanium. Barriers for holes were 0.7 eV too high on average, and Al₂O₃'s and HfO₂'s on silicon 0.9 to 2.3 eV too high. Nine of the alloy channels weren't compared, SiGe among them. The channel's gap, which the barrier for electrons subtracts, is unchecked, as are the density, the permittivity and the bonds.", "properties": {}}, "caveats": ["The potential feels no long-range field, and it sets where the ions near the interface end up, and so the interface's dipole. Melting eight pairs again in r²SCAN moved their mean barriers by up to 0.7 eV, and the standard errors leave that out.", "A stack has a gap if r²SCAN gives it over 0.3 eV at its one k-point. The others are averaged in, and the mean is unsound if they are the majority.", "By our own rule, a cell is partly crystallised if its cations' strongest Bragg peak is over half a perfect crystal's. Glassy ones have 0.15 to 0.4 of it, and some lie between.", "The hybrid's gaps of these glasses can miss those of real films by about 2 eV either way. Silica's is 9.9 eV against a measured 8.9 (Afanas'ev and Stesmans, 2000)."], "this_stack": {"electron_barrier_ev": 3.661, "hole_barrier_ev": 4.442, "r2scan_gap_at_one_k_point_ev": 1.065}, "mean_of_all_stacks": {"electron_barrier_ev": 3.663, "hole_barrier_ev": 4.439, "percent_with_a_gap": 90.0}, "partly_crystallised": false, "strongest_bragg_peak_of_the_cations": 0.253, "mean_atom_of_the_channel_faces": {"bonds_to_insulator_anions": 2.0, "bonds_to_insulator_cations": 0.0, "bonds_along_the_face": 0.0, "share_with_under_four_bonds": 0.0}, "largest_force_left_ev_angstrom": 0.084, "quench_ps": 13.8, "structure_from_learned_potential": {"lattice_angstrom": [[11.106, 0.0, 0.0], [0.0, 11.106, 0.0], [0.0, 0.0, 32.87]], "sites_fractional": [["Si", 0.9754, 0.9646, 0.4217], ["Ge", 0.279, 0.2666, 0.4241], ["Si", 0.9817, 0.4968, 0.4245], ["Ge", 0.2633, 0.7813, 0.4219], ["Si", 0.4768, 0.9857, 0.4206], ["Ge", 0.778, 0.2845, 0.4252], ["Si", 0.4881, 0.4741, 0.4226], ["Ge", 0.754, 0.7675, 0.4216], ["Si", 0.1207, 0.3795, 0.3851], ["Ge", 0.3792, 0.1258, 0.3782], ["Si", 0.1168, 0.8747, 0.3773], ["Ge", 0.3787, 0.6214, 0.3837], ["Si", 0.6238, 0.3731, 0.3798], ["Ge", 0.8854, 0.1296, 0.3849], ["Si", 0.6142, 0.8778, 0.3799], ["Ge", 0.873, 0.6238, 0.3799], ["Si", 0.0076, 0.2504, 0.3403], ["Ge", 0.2447, 0.0028, 0.3375], ["Si", 0.9998, 0.7453, 0.3373], ["Ge", 0.2445, 0.502, 0.3404], ["Si", 0.5057, 0.2488, 0.3374], ["Ge", 0.7482, 0.0063, 0.3405], ["Si", 0.5, 0.7468, 0.3389], ["Ge", 0.7443, 0.5013, 0.3378], ["Si", 0.1223, 0.125, 0.2956], ["Ge", 0.3778, 0.375, 0.2956], ["Si", 0.1223, 0.625, 0.2956], ["Ge", 0.3778, 0.875, 0.2956], ["Si", 0.6223, 0.125, 0.2956], ["Ge", 0.8778, 0.375, 0.2956], ["Si", 0.6223, 0.625, 0.2956], ["Ge", 0.8778, 0.875, 0.2956], ["Si", 0.0027, 0.0, 0.2534], ["Ge", 0.2472, 0.25, 0.2534], ["Si", 0.0027, 0.5, 0.2534], ["Ge", 0.2472, 0.75, 0.2534], ["Si", 0.5027, 0.0, 0.2534], ["Ge", 0.7472, 0.25, 0.2534], ["Si", 0.5027, 0.5, 0.2534], ["Ge", 0.7472, 0.75, 0.2534], ["Si", 0.1223, 0.375, 0.2112], ["Ge", 0.3778, 0.125, 0.2112], ["Si", 0.1223, 0.875, 0.2112], ["Ge", 0.3778, 0.625, 0.2112], ["Si", 0.6223, 0.375, 0.2112], ["Ge", 0.8778, 0.125, 0.2112], ["Si", 0.6223, 0.875, 0.2112], ["Ge", 0.8778, 0.625, 0.2112], ["Si", 0.0027, 0.25, 0.1689], ["Ge", 0.2472, 0.0, 0.1689], ["Si", 0.0027, 0.75, 0.1689], ["Ge", 0.2472, 0.5, 0.1689], ["Si", 0.5027, 0.25, 0.1689], ["Ge", 0.7472, 0.0, 0.1689], ["Si", 0.5027, 0.75, 0.1689], ["Ge", 0.7472, 0.5, 0.1689], ["Si", 0.1223, 0.125, 0.1267], ["Ge", 0.3778, 0.375, 0.1267], ["Si", 0.1223, 0.625, 0.1267], ["Ge", 0.3778, 0.875, 0.1267], ["Si", 0.6223, 0.125, 0.1267], ["Ge", 0.8778, 0.375, 0.1267], ["Si", 0.6223, 0.625, 0.1267], ["Ge", 0.8778, 0.875, 0.1267], ["Si", 0.0111, 0.9956, 0.0869], ["Ge", 0.2475, 0.249, 0.0858], ["Si", 0.0036, 0.5006, 0.0838], ["Ge", 0.2533, 0.7451, 0.0815], ["Si", 0.507, 0.0009, 0.0842], ["Ge", 0.7496, 0.2476, 0.0838], ["Si", 0.5071, 0.5052, 0.083], ["Ge", 0.7415, 0.7511, 0.0847], ["Si", 0.128, 0.3734, 0.0432], ["Ge", 0.3884, 0.1368, 0.0448], ["Si", 0.1304, 0.8827, 0.042], ["Ge", 0.3935, 0.6311, 0.036], ["Si", 0.6366, 0.3861, 0.0423], ["Ge", 0.8933, 0.1215, 0.047], ["Si", 0.6267, 0.8795, 0.0403], ["Ge", 0.8765, 0.6316, 0.0445], ["Si", 0.0199, 0.2322, 0.0042], ["Ge", 0.2821, 0.9959, 0.0009], ["Si", 0.9809, 0.7778, 0.0071], ["Ge", 0.2694, 0.4801, 0.9991], ["Si", 0.4863, 0.2887, 0.006], ["Ge", 0.7857, 0.9853, 0.0033], ["Si", 0.4955, 0.7841, 0.9933], ["Ge", 0.7676, 0.5057, 0.9937], ["O", 0.4522, 0.847, 0.7461], ["O", 0.1916, 0.3634, 0.8723], ["O", 0.5352, 0.0629, 0.458], ["O", 0.6332, 0.8651, 0.6887], ["O", 0.2481, 0.5144, 0.5841], ["O", 0.3354, 0.2673, 0.8151], ["Be", 0.8166, 0.485, 0.8177], ["Si", 0.719, 0.245, 0.81], ["Be", 0.0903, 0.286, 0.8866], ["Be", 0.6354, 0.6214, 0.4843], ["O", 0.123, 0.7293, 0.6012], ["O", 0.2926, 0.7086, 0.7835], ["O", 0.162, 0.9311, 0.887], ["Be", 0.1092, 0.0912, 0.644], ["Be", 0.7844, 0.6622, 0.8506], ["O", 0.2371, 0.3535, 0.7052], ["Be", 0.9241, 0.3753, 0.941], ["O", 0.2346, 0.9086, 0.7271], ["Si", 0.8352, 0.7649, 0.5924], ["Si", 0.2524, 0.8165, 0.8898], ["Be", 0.3166, 0.9396, 0.5438], ["Si", 0.1085, 0.8786, 0.4961], ["Si", 0.0528, 0.8143, 0.6344], ["O", 0.107, 0.1449, 0.8931], ["Si", 0.1421, 0.642, 0.6978], ["O", 0.8609, 0.8824, 0.4326], ["O", 0.125, 0.387, 0.7785], ["Be", 0.9951, 0.6298, 0.8532], ["O", 0.8551, 0.9057, 0.7836], ["O", 0.0466, 0.6821, 0.9781], ["O", 0.2513, 0.1871, 0.7496], ["O", 0.3461, 0.6677, 0.6226], ["O", 0.5804, 0.2482, 0.8266], ["Be", 0.3879, 0.5352, 0.6046], ["O", 0.4073, 0.0497, 0.79], ["Si", 0.2403, 0.958, 0.6808], ["Si", 0.1244, 0.6418, 0.9386], ["O", 0.5286, 0.0171, 0.9385], ["O", 0.8044, 0.5176, 0.6626], ["Si", 0.1652, 0.4622, 0.5463], ["O", 0.0841, 0.8258, 0.8004], ["O", 0.6308, 0.9688, 0.7629], ["Be", 0.2799, 0.0761, 0.4979], ["O", 0.3805, 0.4321, 0.6457], ["Si", 0.0488, 0.3046, 0.6081], ["O", 0.0538, 0.7401, 0.6771], ["Si", 0.6409, 0.6124, 0.771], ["O", 0.8818, 0.53, 0.8607], ["O", 0.3342, 0.8656, 0.5788], ["O", 0.5024, 0.5047, 0.5841], ["O", 0.1941, 0.5182, 0.9522], ["O", 0.369, 0.8982, 0.438], ["Be", 0.4924, 0.9667, 0.769], ["Be", 0.4615, 0.5009, 0.8704], ["Si", 0.5096, 0.2659, 0.56], ["O", 0.606, 0.3606, 0.5369], ["O", 0.4197, 0.1227, 0.8793], ["O", 0.1877, 0.7713, 0.4717], ["O", 0.5292, 0.5864, 0.8948], ["O", 0.9216, 0.3081, 0.9799], ["Be", 0.3014, 0.2068, 0.7017], ["Be", 0.8093, 0.2234, 0.7292], ["O", 0.6021, 0.3927, 0.6719], ["O", 0.3774, 0.2679, 0.5435], ["O", 0.0776, 0.5946, 0.8155], ["O", 0.3594, 0.5081, 0.8359], ["O", 0.089, 0.5819, 0.5342], ["O", 0.2336, 0.7227, 0.8554], ["O", 0.7941, 0.3444, 0.837], ["O", 0.5741, 0.2189, 0.975], ["O", 0.0391, 0.5881, 0.4557], ["Si", 0.627, 0.1242, 0.9426], ["Si", 0.39, 0.8074, 0.6184], ["O", 0.856, 0.4953, 0.9459], ["O", 0.8656, 0.3358, 0.7083], ["Be", 0.6148, 0.8444, 0.7338], ["O", 0.2227, 0.1037, 0.6758], ["O", 0.6427, 0.6026, 0.5285], ["O", 0.1869, 0.0834, 0.821], ["O", 0.5027, 0.5825, 0.7791], ["Si", 0.628, 0.4998, 0.5613], ["O", 0.0301, 0.1634, 0.6167], ["O", 0.395, 0.3722, 0.4406], ["Si", 0.2408, 0.4149, 0.6614], ["O", 0.3969, 0.0288, 0.5195], ["O", 0.3455, 0.8896, 0.6574], ["Si", 0.5388, 0.032, 0.507], ["Be", 0.0802, 0.6568, 0.4933], ["O", 0.275, 0.6921, 0.7083], ["Be", 0.0333, 0.6822, 0.5625], ["O", 0.3839, 0.8763, 0.9893], ["Si", 0.6718, 0.5174, 0.6836], ["O", 0.3833, 0.8846, 0.894], ["O", 0.2898, 0.0527, 0.9446], ["O", 0.0731, 0.5772, 0.7342], ["O", 0.1091, 0.1501, 0.9767], ["Be", 0.8834, 0.3893, 0.8685], ["O", 0.5661, 0.546, 0.4544], ["O", 0.2334, 0.419, 0.5066], ["O", 0.1978, 0.9733, 0.5191], ["O", 0.9333, 0.8599, 0.613], ["O", 0.6419, 0.5659, 0.9675], ["Si", 0.0456, 0.5074, 0.7771], ["O", 0.945, 0.3928, 0.6269], ["O", 0.0313, 0.783, 0.5217], ["O", 0.7302, 0.2373, 0.4725], ["Be", 0.8514, 0.5156, 0.6104], ["Si", 0.6263, 0.7672, 0.6546], ["O", 0.5573, 0.7622, 0.9488], ["O", 0.6309, 0.2032, 0.901], ["O", 0.2226, 0.7484, 0.9327], ["O", 0.7159, 0.5849, 0.8145], ["Si", 0.3113, 0.3719, 0.8472], ["O", 0.0457, 0.9747, 0.4652], ["O", 0.5328, 0.8049, 0.6188], ["O", 0.6072, 0.9136, 0.5156], ["O", 0.7486, 0.6688, 0.9009], ["Be", 0.7043, 0.8171, 0.5156], ["O", 0.9144, 0.6388, 0.5879], ["Be", 0.3027, 0.3046, 0.5069], ["O", 0.9003, 0.4749, 0.7784], ["Si", 0.2974, 0.1381, 0.7939], ["O", 0.888, 0.8707, 0.9848], ["Be", 0.1608, 0.1129, 0.9359], ["O", 0.7625, 0.1077, 0.8111], ["O", 0.0758, 0.354, 0.5624], ["O", 0.8998, 0.7457, 0.8421], ["O", 0.751, 0.0642, 0.9569], ["O", 0.3817, 0.3687, 0.984], ["O", 0.788, 0.8134, 0.5508], ["O", 0.7425, 0.4717, 0.5877], ["Si", 0.4046, 0.0153, 0.9131], ["Si", 0.7683, 0.0167, 0.7709], ["Be", 0.1713, 0.722, 0.8128], ["O", 0.176, 0.3247, 0.6316], ["Si", 0.487, 0.3228, 0.6529], ["O", 0.172, 0.5464, 0.6601], ["O", 0.0217, 0.6303, 0.9034], ["O", 0.2671, 0.1969, 0.475], ["Si", 0.1061, 0.0343, 0.8581], ["Be", 0.3839, 0.6057, 0.7988], ["O", 0.9665, 0.3349, 0.8992], ["Si", 0.6209, 0.6455, 0.9261], ["Be", 0.6646, 0.2595, 0.5096], ["Si", 0.3189, 0.7911, 0.7426], ["O", 0.5222, 0.2608, 0.6087], ["O", 0.5909, 0.6327, 0.6735], ["Si", 0.5185, 0.2293, 0.8701], ["O", 0.8202, 0.0912, 0.7329], ["O", 0.7364, 0.2962, 0.7644], ["O", 0.4393, 0.3552, 0.8787], ["O", 0.1175, 0.9419, 0.6499], ["Si", 0.9545, 0.8639, 0.8164], ["O", 0.4274, 0.2281, 0.6828], ["O", 0.5867, 0.1539, 0.533], ["O", 0.6751, 0.7399, 0.7557], ["O", 0.7462, 0.7394, 0.6292], ["Be", 0.8748, 0.5897, 0.9098], ["Be", 0.8085, 0.4125, 0.7454], ["O", 0.8847, 0.3987, 0.4412], ["Be", 0.1932, 0.3163, 0.7479], ["O", 0.7077, 0.7372, 0.4723], ["Be", 0.2157, 0.6275, 0.6116], ["Be", 0.8787, 0.4004, 0.6683], ["O", 0.6981, 0.5129, 0.7346], ["O", 0.9753, 0.9871, 0.8451]]}, "structure_after_r2scan": {"lattice_angstrom": [[11.106, 0.0, 0.0], [0.0, 11.106, 0.0], [0.0, 0.0, 32.87]], "sites_fractional": [["Si", 0.9713, 0.9594, 0.4205], ["Ge", 0.277, 0.2617, 0.4228], ["Si", 0.9786, 0.4902, 0.4228], ["Ge", 0.2596, 0.7793, 0.4202], ["Si", 0.4734, 0.9819, 0.4186], ["Ge", 0.7712, 0.2816, 0.4246], ["Si", 0.4855, 0.4694, 0.4209], ["Ge", 0.7521, 0.7606, 0.4203], ["Si", 0.1198, 0.3742, 0.3848], ["Ge", 0.3782, 0.1241, 0.3769], ["Si", 0.1138, 0.872, 0.3764], ["Ge", 0.376, 0.6206, 0.3839], ["Si", 0.6217, 0.3701, 0.3786], ["Ge", 0.8821, 0.1279, 0.3856], ["Si", 0.6128, 0.872, 0.3797], ["Ge", 0.8721, 0.6205, 0.379], ["Si", 0.0048, 0.2478, 0.3399], ["Ge", 0.2429, 0.0001, 0.3367], ["Si", 0.9974, 0.7432, 0.3364], ["Ge", 0.2434, 0.4994, 0.3401], ["Si", 0.5043, 0.2478, 0.3363], ["Ge", 0.7469, 0.0034, 0.3405], ["Si", 0.4974, 0.7447, 0.3382], ["Ge", 0.7428, 0.4986, 0.3369], ["Si", 0.1223, 0.125, 0.2956], ["Ge", 0.3778, 0.375, 0.2956], ["Si", 0.1223, 0.625, 0.2956], ["Ge", 0.3778, 0.875, 0.2956], ["Si", 0.6223, 0.125, 0.2956], ["Ge", 0.8778, 0.375, 0.2956], ["Si", 0.6223, 0.625, 0.2956], ["Ge", 0.8778, 0.875, 0.2956], ["Si", 0.0027, 0.0, 0.2534], ["Ge", 0.2472, 0.25, 0.2534], ["Si", 0.0027, 0.5, 0.2534], ["Ge", 0.2472, 0.75, 0.2534], ["Si", 0.5027, 0.0, 0.2534], ["Ge", 0.7472, 0.25, 0.2534], ["Si", 0.5027, 0.5, 0.2534], ["Ge", 0.7472, 0.75, 0.2534], ["Si", 0.1223, 0.375, 0.2112], ["Ge", 0.3778, 0.125, 0.2112], ["Si", 0.1223, 0.875, 0.2112], ["Ge", 0.3778, 0.625, 0.2112], ["Si", 0.6223, 0.375, 0.2112], ["Ge", 0.8778, 0.125, 0.2112], ["Si", 0.6223, 0.875, 0.2112], ["Ge", 0.8778, 0.625, 0.2112], ["Si", 0.0027, 0.25, 0.1689], ["Ge", 0.2472, 0.0, 0.1689], ["Si", 0.0027, 0.75, 0.1689], ["Ge", 0.2472, 0.5, 0.1689], ["Si", 0.5027, 0.25, 0.1689], ["Ge", 0.7472, 0.0, 0.1689], ["Si", 0.5027, 0.75, 0.1689], ["Ge", 0.7472, 0.5, 0.1689], ["Si", 0.1223, 0.125, 0.1267], ["Ge", 0.3778, 0.375, 0.1267], ["Si", 0.1223, 0.625, 0.1267], ["Ge", 0.3778, 0.875, 0.1267], ["Si", 0.6223, 0.125, 0.1267], ["Ge", 0.8778, 0.375, 0.1267], ["Si", 0.6223, 0.625, 0.1267], ["Ge", 0.8778, 0.875, 0.1267], ["Si", 0.0085, 0.9969, 0.0868], ["Ge", 0.2474, 0.2482, 0.0857], ["Si", 0.0013, 0.5009, 0.0837], ["Ge", 0.2523, 0.7455, 0.0816], ["Si", 0.5052, 0.001, 0.084], ["Ge", 0.7483, 0.2478, 0.0843], ["Si", 0.5057, 0.5056, 0.0829], ["Ge", 0.7412, 0.7503, 0.0845], ["Si", 0.1232, 0.3703, 0.0436], ["Ge", 0.3852, 0.1341, 0.0434], ["Si", 0.1253, 0.8798, 0.0419], ["Ge", 0.3876, 0.6275, 0.0352], ["Si", 0.6317, 0.3819, 0.0423], ["Ge", 0.8873, 0.1201, 0.0465], ["Si", 0.622, 0.8765, 0.0399], ["Ge", 0.8728, 0.6287, 0.0428], ["Si", 0.0148, 0.231, 0.0042], ["Ge", 0.2789, 0.9884, 0.0014], ["Si", 0.9756, 0.7781, 0.0059], ["Ge", 0.2615, 0.4754, 0.9995], ["Si", 0.4812, 0.2875, 0.0048], ["Ge", 0.7787, 0.9835, 0.0031], ["Si", 0.4903, 0.779, 0.9934], ["Ge", 0.7583, 0.5007, 0.9931], ["O", 0.4407, 0.8335, 0.7438], ["O", 0.1802, 0.3483, 0.8716], ["O", 0.5323, 0.058, 0.4564], ["O", 0.6305, 0.8484, 0.6881], ["O", 0.2428, 0.5018, 0.5829], ["O", 0.3239, 0.2536, 0.8142], ["Be", 0.8067, 0.4719, 0.817], ["Si", 0.7071, 0.2341, 0.8097], ["Be", 0.0784, 0.272, 0.8866], ["Be", 0.6363, 0.6083, 0.4833], ["O", 0.1144, 0.7157, 0.5997], ["O", 0.2794, 0.692, 0.7799], ["O", 0.154, 0.9168, 0.8862], ["Be", 0.0996, 0.0762, 0.6416], ["Be", 0.7723, 0.6493, 0.8496], ["O", 0.2219, 0.3376, 0.7038], ["Be", 0.9175, 0.3703, 0.9409], ["O", 0.2227, 0.8938, 0.725], ["Si", 0.826, 0.7482, 0.591], ["Si", 0.2492, 0.8056, 0.8878], ["Be", 0.3133, 0.926, 0.5417], ["Si", 0.1049, 0.8686, 0.4947], ["Si", 0.0424, 0.7991, 0.6329], ["O", 0.0963, 0.1315, 0.8931], ["Si", 0.1319, 0.6268, 0.696], ["O", 0.856, 0.8784, 0.4313], ["O", 0.1157, 0.3754, 0.7777], ["Be", 0.9847, 0.6176, 0.852], ["O", 0.8426, 0.8948, 0.7834], ["O", 0.0386, 0.6886, 0.9743], ["O", 0.2383, 0.1732, 0.7489], ["O", 0.3371, 0.6558, 0.6222], ["O", 0.5678, 0.2394, 0.8253], ["Be", 0.3816, 0.5237, 0.6047], ["O", 0.3939, 0.0346, 0.7889], ["Si", 0.2285, 0.9445, 0.679], ["Si", 0.1158, 0.6335, 0.9372], ["O", 0.5185, 0.0132, 0.9392], ["O", 0.7911, 0.5003, 0.6607], ["Si", 0.1593, 0.4498, 0.5452], ["O", 0.0719, 0.8135, 0.799], ["O", 0.6184, 0.9555, 0.7619], ["Be", 0.2791, 0.0623, 0.4953], ["O", 0.3703, 0.4181, 0.6453], ["Si", 0.0409, 0.2906, 0.6065], ["O", 0.0427, 0.7243, 0.6753], ["Si", 0.6284, 0.5972, 0.7703], ["O", 0.8721, 0.5174, 0.8597], ["O", 0.3292, 0.849, 0.5762], ["O", 0.5004, 0.4981, 0.5865], ["O", 0.1782, 0.5088, 0.9533], ["O", 0.3619, 0.8991, 0.4364], ["Be", 0.4795, 0.9526, 0.7675], ["Be", 0.4469, 0.4919, 0.8694], ["Si", 0.4989, 0.2503, 0.5596], ["O", 0.5893, 0.3501, 0.5364], ["O", 0.409, 0.1134, 0.8787], ["O", 0.185, 0.7635, 0.47], ["O", 0.5142, 0.5798, 0.8932], ["O", 0.9146, 0.3052, 0.9801], ["Be", 0.2868, 0.1924, 0.7007], ["Be", 0.7983, 0.2121, 0.7292], ["O", 0.5895, 0.3774, 0.672], ["O", 0.3658, 0.2482, 0.5439], ["O", 0.0688, 0.5832, 0.8146], ["O", 0.3455, 0.4951, 0.8343], ["O", 0.0843, 0.5701, 0.5328], ["O", 0.2353, 0.7178, 0.8514], ["O", 0.7839, 0.3322, 0.8366], ["O", 0.5658, 0.2219, 0.9717], ["O", 0.035, 0.5806, 0.4547], ["Si", 0.6178, 0.1201, 0.9419], ["Si", 0.3815, 0.7949, 0.617], ["O", 0.8512, 0.491, 0.9455], ["O", 0.8554, 0.323, 0.7078], ["Be", 0.6048, 0.8303, 0.7331], ["O", 0.2093, 0.0901, 0.6743], ["O", 0.6336, 0.5902, 0.5277], ["O", 0.1746, 0.0706, 0.8206], ["O", 0.4898, 0.5665, 0.7775], ["Si", 0.6201, 0.4872, 0.5605], ["O", 0.0223, 0.1485, 0.6139], ["O", 0.3909, 0.3685, 0.4386], ["Si", 0.2301, 0.3996, 0.6602], ["O", 0.3953, 0.012, 0.5171], ["O", 0.3348, 0.8792, 0.6551], ["Si", 0.537, 0.0217, 0.5048], ["Be", 0.0757, 0.6468, 0.4924], ["O", 0.2649, 0.6791, 0.705], ["Be", 0.0265, 0.6686, 0.561], ["O", 0.3771, 0.8686, 0.987], ["Si", 0.66, 0.502, 0.6827], ["O", 0.3775, 0.8773, 0.8933], ["O", 0.2799, 0.0436, 0.9442], ["O", 0.064, 0.5652, 0.7332], ["O", 0.1027, 0.1498, 0.9761], ["Be", 0.8723, 0.3776, 0.8685], ["O", 0.5675, 0.534, 0.4533], ["O", 0.2283, 0.4041, 0.506], ["O", 0.1951, 0.9624, 0.5178], ["O", 0.9219, 0.8441, 0.6122], ["O", 0.6309, 0.545, 0.9639], ["Si", 0.0365, 0.4958, 0.7763], ["O", 0.9374, 0.3777, 0.6263], ["O", 0.0276, 0.7725, 0.5204], ["O", 0.723, 0.2359, 0.4722], ["Be", 0.843, 0.4991, 0.6085], ["Si", 0.6185, 0.7515, 0.6537], ["O", 0.5528, 0.7505, 0.9494], ["O", 0.6224, 0.1924, 0.8987], ["O", 0.2221, 0.7302, 0.9292], ["O", 0.7041, 0.5693, 0.8135], ["Si", 0.2991, 0.3586, 0.8462], ["O", 0.0425, 0.9653, 0.4641], ["O", 0.5241, 0.7934, 0.6188], ["O", 0.6101, 0.9053, 0.5118], ["O", 0.7369, 0.6563, 0.8993], ["Be", 0.7032, 0.8058, 0.513], ["O", 0.9073, 0.6233, 0.5866], ["Be", 0.2939, 0.2876, 0.507], ["O", 0.8911, 0.4631, 0.7776], ["Si", 0.2848, 0.1242, 0.7931], ["O", 0.8811, 0.8703, 0.9842], ["Be", 0.1522, 0.1053, 0.9362], ["O", 0.7483, 0.0959, 0.8107], ["O", 0.0669, 0.3437, 0.5613], ["O", 0.888, 0.7322, 0.8406], ["O", 0.7419, 0.0622, 0.9569], ["O", 0.3748, 0.3664, 0.9834], ["O", 0.7822, 0.7982, 0.5494], ["O", 0.7388, 0.4525, 0.5841], ["Si", 0.3955, 0.0076, 0.9132], ["Si", 0.755, 0.0047, 0.7706], ["Be", 0.1621, 0.7119, 0.811], ["O", 0.1693, 0.3092, 0.6295], ["Si", 0.4751, 0.3074, 0.6526], ["O", 0.1606, 0.5308, 0.6583], ["O", 0.014, 0.621, 0.9014], ["O", 0.266, 0.1851, 0.4733], ["Si", 0.096, 0.0207, 0.8583], ["Be", 0.3703, 0.5911, 0.7969], ["O", 0.9557, 0.3238, 0.8991], ["Si", 0.6092, 0.6332, 0.9248], ["Be", 0.6541, 0.2526, 0.5089], ["Si", 0.308, 0.7764, 0.7399], ["O", 0.5123, 0.2465, 0.6084], ["O", 0.5802, 0.6183, 0.6728], ["Si", 0.5077, 0.2193, 0.8692], ["O", 0.8074, 0.0797, 0.7329], ["O", 0.7259, 0.2854, 0.7641], ["O", 0.4281, 0.3454, 0.8775], ["O", 0.1077, 0.9271, 0.6474], ["Si", 0.9432, 0.8516, 0.8158], ["O", 0.4133, 0.2131, 0.6821], ["O", 0.5799, 0.1431, 0.5321], ["O", 0.6613, 0.7263, 0.7562], ["O", 0.735, 0.7196, 0.627], ["Be", 0.8659, 0.5817, 0.909], ["Be", 0.799, 0.4008, 0.7447], ["O", 0.878, 0.396, 0.4393], ["Be", 0.1816, 0.3026, 0.747], ["O", 0.7104, 0.7233, 0.4713], ["Be", 0.2077, 0.6142, 0.6102], ["Be", 0.8682, 0.3855, 0.6673], ["O", 0.6881, 0.4998, 0.7336], ["O", 0.9651, 0.9727, 0.8451]]}, "definitions": "The barrier for holes is the channel's valence edge less the insulator's, and that for electrons is the insulator's conduction edge less the channel's. By our own rule, the glass's valence edge passes over one filled level for every 20 anions, which in oxides usually puts it 0.2 to 0.7 eV under the highest, and with nitrogen can put it further. Its conduction edge passes over up to as many empty levels that are spread over fewer than ten atoms.", "run_times": ["r²SCAN and HSE06 on the channel's crystal in our DFT code (8 atoms): 40 s on 16 vCPUs (AMD EPYC).", "melt, quench and vibrations of the glass with PET-MAD, 6 runs (130 atoms): 3,384 to 3,526 s each on 4 vCPUs (AMD EPYC).", "r²SCAN relaxation of the glass in our DFT code, 6 runs (130 atoms): 120 to 765 s each on 16 vCPUs (AMD EPYC, Intel Xeon).", "levels of the glass in our DFT code, once with HSE06 and twice with dielectric-dependent PBE0, 6 runs (130 atoms): 273 to 659 s each on 16 vCPUs (AMD EPYC, Intel Xeon).", "melt and quench of the insulator on the channel with PET-MAD, 10 runs (254 atoms): 1,217 to 1,879 s each on 16 vCPUs (AMD EPYC).", "r²SCAN relaxation of the stack in our DFT code, 10 runs (254 atoms): 165 to 442 s each on 16 vCPUs (AMD EPYC, Intel Xeon)."]}